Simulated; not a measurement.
{"formula": "Nb2PdGa3", "space_group": "P6_3/mmc", "property": "relaxed structure and formation energy", "method": {"name": "r²SCAN", "program": "dft", "known_error": "On alloys and other crystals with few anions or none in our tests, it missed measured formation enthalpies by 0.05 eV per atom and volumes by 1.5% on average. Its competing phases and elements may have used any of our builds. Put on one zero, their energies agreed within 0.13 meV per atom in nine of ten, but about one magnetic run in fifty ended in another state."}, "notes": ["A learned potential took the relaxation's first steps, and DFT finished it. No distortion of lower symmetry was looked for, except any that an order of spins or orbitals brings, so the crystal may be unstable against one.", "The hull is built from a list of measured and predicted phases of these elements, in the same method. Most of those were relaxed by a learned potential and then loosely by DFT, which in a few left the potential's cell as it was.", "In our tests the cohesive energies of 22 transition metals missed by 0.4 eV per atom on average, and a compound carries its elements' errors in proportion.", "The states at the Fermi level are averaged over about 0.1 eV.", "The formation energy is relative to bcc Nb, fcc Pd (ferromagnetic in r²SCAN, unlike the real metal; the moments lower that metal by about 10 meV per Pd atom) and α-Ga.", "Our list of phases has no other structure of this formula, so none was compared."], "values": {"formation_energy_eV_per_atom": -0.5, "energy_above_hull_meV_per_atom": 0, "cohesive_energy_eV_per_atom": 4.75, "band_gap_eV": 0.0, "states_at_fermi_level_per_eV_per_atom": 0.27, "unenhanced_sommerfeld_coefficient_mJ_per_K2_per_mol_of_atoms": 0.64, "density_g_per_cm3": 9.0, "volume_Å3_per_atom": 15.42, "magnetic_order": "none", "dimensions_of_bonding": 3, "is_polar": false, "nearest_neighbours_Å": {"Ga–Ga": 2.49, "Pd–Ga": 2.53, "Nb–Nb": 2.83}, "neighbours": {"Nb": "4 Nb (1 at 2.83 and 3 at 3.20 Å), 9 Ga at 2.95 Å and 3 Pd at 3.04 Å", "Pd": "6 Ga at 2.53 Å and 6 Nb at 3.04 Å [icosahedron]", "Ga": "4 Ga (2 at 2.49 and 2 at 2.68 Å), 2 Pd at 2.53 Å and 6 Nb at 2.95 Å [icosahedron]"}, "shortest_distances_of_other_pairs_Å": {"Pd–Pd": 3.99}, "lowest_mixture_of_other_formulas": [{"formula": "Nb3Ga2", "space_group": "P4/mbm", "share_of_atoms": 0.417, "formation_energy_eV_per_atom": -0.449, "structure_is_from": "the Materials Project"}, {"formula": "PdGa", "space_group": "P2_13", "share_of_atoms": 0.333, "formation_energy_eV_per_atom": -0.656, "structure_is_from": "the Materials Project"}, {"formula": "NbGa2", "space_group": "Pnma", "share_of_atoms": 0.25, "formation_energy_eV_per_atom": -0.378, "structure_is_by_analogy": true}], "energy_above_that_mixture_meV_per_atom": 0}, "structure": {"cell": {"a": 5.171, "c": 7.988}, "sites": [["Nb", "4f", "1/3", "2/3", 0.0726], ["Pd", "2a", 0, 0, 0], ["Ga", "6h", 0.8274, 0.6548, 0.25]], "relaxed_in": "r²SCAN", "before_relaxation": {"source": "a calculated one from the Alexandria database", "space_group": "P6_3/mmc", "cell": {"a": 5.221, "c": 8.034}, "sites": [["Nb", "4f", "1/3", "2/3", 0.0743], ["Pd", "2a", 0, 0, 0], ["Ga", "6h", 0.8272, 0.6544, 0.25]]}}, "notes_on_the_results": {"notes": ["No lower state came from starting with parallel spins.", "Its electrons could fill whole bands, but these overlap the next by at least 1.14 eV."]}, "run_times": {"relaxation_and_ground_state": ["The learned potential PET-MAD, first guess at the structure, which DFT may not use (12 atoms): 12 s on 4 vCPUs (AMD EPYC).", "r²SCAN single point, 5 runs (12 atoms): from 9 s (245 k-points, light settings) to 20 s (700 k-points) on 4 vCPUs (AMD EPYC), summing to 70 s.", "r²SCAN relaxation (12 atoms, 245 k-points, 5 steps): 7 s on 16 vCPUs (AMD EPYC).", "r²SCAN single point with band energies (12 atoms, 320 k-points, bands at 129 k-points): 12 s on 16 vCPUs (AMD EPYC).", "Together these used 11 vCPU-minutes."]}}